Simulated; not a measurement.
{"reaction": "BiH2I → BiH + HI", "what": "Reductive elimination of H–I from dihydridoiodobismuth, in the gas", "about": "Each species is calculated as one uncharged molecule in vacuum, in its lowest form found, whatever its form in a real solid, liquid or vapour. Molecules are chosen to fill series, and some have never been made.", "series": ["Reductive elimination of H–I from MH2I, in the gas", "Reductive elimination of H–X from BiH2X, in the gas"], "method": {"program": "The DFT code, in Gaussian basis sets, with all electrons and scalar relativity (X2C).", "structures": "Shapes, conformers and spins were searched with the learned potential OrbMol-v2. The lowest few of each spin were then relaxed in PBE0-D3(BJ), which also gave the harmonic vibrations. That used x2c-TZVPPall on C and H, and the energies' basis on other atoms.", "energies": "Single points on those structures, each with a search for lower electronic states, in x2c-TZVPPall (quadruple zeta from K on) with added diffuse functions, and with no counterpoise correction. Open shells are unrestricted, and so is a singlet where that lowers it. Each species has the spin that is lowest in ωB97M-V, which is the main method. ωB97M(2) is a double hybrid.", "CCSD(T)": "On restricted Hartree–Fock orbitals, in x2c-TZVPPall, plus MP2's change on going to x2c-QZVPPall with added diffuse functions. Hf to Hg instead have cc-pwCVTZ-PP and cc-pwCVQZ-PP, with core potentials. The valence is correlated, with any shells just under it, and the rest is frozen. It isn't extrapolated to a complete basis.", "thermal_terms": "An ideal gas at 1 bar, of rigid rotors with PBE0-D3(BJ)'s unscaled harmonic vibrations. The entropy of modes under about 100 cm⁻¹ is damped by Grimme's formula. Only one conformer counts, so entropies and free energies of floppy molecules are rough. All the methods share these terms, and the spin–orbit shift.", "charges_and_bond_orders": "Intrinsic charges and spin populations come from the DFT code's own form of intrinsic atomic orbitals, and bond orders are Wiberg–Mayer indices in similar orbitals.", "spin_orbit_coupling": "Its shift is that of self-consistent two-component PBE0, in a triple-zeta basis with spin–orbit core potentials on heavy atoms. A light degenerate radical has its first-order lowering instead, and a free F, Cl or Br atom has its hydride's shift plus that lowering (an atom's from the DFT code's built-in PBE atom)."}, "check_against_measurements": "This reaction counts as unchecked, as the check had too few cases like it. On 16 measured enthalpies of reductive elimination (of H2, CH4, SiH4 or a halogen, mostly from groups 13 and 14), ωB97M-V is off by a mean of 11 kJ/mol (3.7%), and passes the marks that were set beforehand.", "check_of_the_search": "Of 139 random reactions that were searched again, with 2.5 times the effort and other random starts, 0 of 263 species and 2 of 32 saddles came out over 4 kJ/mol lower. The largest fall in a barrier was 41 kJ/mol (13%). The reaction enthalpies moved by a mean of 0.1 kJ/mol (0.04%). That leaves out 1 whose repeat hadn't ended.", "doubts": ["BiH has a degenerate ground state, whose spin–orbit lowering (about 30 kJ/mol to first order) is treated only roughly, and may be missed in part or wholly. Every method shares that error.", "Some of these results are doubtful; see the notes after them."], "products_less_reactants": {"enthalpy_at_298_K_kJ_per_mol": {"ωB97M-V": 102.6, "PBE0-D3(BJ)": 113.8, "r²SCAN-D4": 106.3, "ωB97M(2)": 107.0, "CCSD(T)": 101.2}, "agreement": "The 5 values agree on its sign. They span 13 kJ/mol, or 12% of ωB97M-V's.", "its_parts_kJ_per_mol": {"ωB97M-V electronic energy": 148.9, "spin–orbit shift": -42.0, "PBE0-D3(BJ) zero-point energy": -8.9, "heating to 298 K": 4.5}, "PBE0-D3(BJ)_entropy_at_298_K_J_per_mol_K": 114, "ωB97M-V_Gibbs_energy_at_1_bar_kJ_per_mol": {"298 K": 69, "500 K": 46, "700 K": 23}, "D3(BJ)_dispersion's_part_of_PBE0's_value_kJ_per_mol": 6.2}, "barrier": {"path": "One step, in the reactant's spin, in which a hydrogen moves from the centre to the ligand, which leaves. No other mechanism was searched, and one may be faster. No saddle in the product's spin was searched, nor the crossing to it, so the real rate may be higher or lower by powers of ten.", "search": "It's the lowest found in 16 tries with the learned potential OrbMol-v2, refined in ωB97M-V. It was followed downhill to both sides in ωB97M-V too.", "check_against_measurements": "This reaction counts as unchecked, as the check had too few cases like it. A check on 9 measured activation energies (of β-hydride elimination from alkyls of B, Al and Ga, and of the decay of SiH4, Si2H6 and GeH4) missed its marks, as only 5 gave a saddle in PBE0. With ωB97M-V added for such saddles, 9 of the same cases give one, and ωB97M-V is off by a mean of 10 kJ/mol (6.3%), and most on Si2H6, whose saddle lies under its products. Its changes between like molecules are 83% off, and too few are clear for a verdict.", "notes": ["PBE0-D3(BJ) gave no saddle here that could be followed down to both sides, so for this barrier the structures and vibrations of the saddle and the reactants are ωB97M-V's.", "The saddle is a singlet, and leads to products of that spin or to their complex. Reaching the triplet product needs a change of spin, and a saddle in that spin may lie lower."], "from_the_separate_reactants_to_the_saddle_without_tunnelling": {"enthalpy_at_298_K_kJ_per_mol": {"ωB97M-V": 130.1, "PBE0-D3(BJ)": 126.1, "r²SCAN-D4": 119.4, "ωB97M(2)": 139.2, "CCSD(T)": 137.6}, "agreement": "The 5 values agree on its sign. They span 20 kJ/mol, or 15% of ωB97M-V's.", "its_parts_kJ_per_mol": {"ωB97M-V electronic energy": 188.0, "spin–orbit shift": -47.8, "ωB97M-V zero-point energy": -11.0, "heating to 298 K": 0.8}, "ωB97M-V_entropy_at_298_K_J_per_mol_K": 13, "ωB97M-V_Gibbs_energy_at_1_bar_kJ_per_mol": {"298 K": 126, "500 K": 124, "700 K": 122}, "D3(BJ)_dispersion's_part_of_PBE0's_value_kJ_per_mol": 0.0}, "saddle_in_ωB97M-V_with_PBE0's_charges_and_orders": {"imaginary_wavenumber_cm⁻¹": 460, "breaking": [{"bond": "Bi–H", "length_Å": 2.163, "order": 0.37}, {"bond": "Bi–I", "length_Å": 3.369, "order": 0.46}], "forming": [{"bond": "I–H", "length_Å": 1.74, "order": 0.63}], "moving_hydrogen's_intrinsic_charge_e": 0.02, "centre's_intrinsic_charge_e": 0.16, "atoms_Å": "Bi 0.000 0.000 0.000; H 1.102 -1.376 1.254; H 0.885 1.305 0.820; I 0.488 -1.748 2.838"}}, "rates": {"method": "Transition-state theory for this one path, with no tunnelling or recrossing. It's capped where the step or its reverse would outrun the collisions of hard spheres 5 Å across. No saddle in the product's spin was searched, nor the crossing to it, so the real rate may be higher or lower by powers of ten. It's the forward rate alone, in the high-pressure limit, so a small molecule at a reactor's pressure can be far slower, and a surface far faster. The rates aren't checked against measurements, and an error of 10 kJ/mol changes one 8-fold at 300 °C. The methods share their entropies, whose error can be tenfold too, and isn't in the spread.", "200 °C": {"log10_of_the_rate_per_s": {"ωB97M-V": -0.7, "PBE0-D3(BJ)": -0.3, "r²SCAN-D4": 0.5, "ωB97M(2)": -1.7, "CCSD(T)": -1.5}, "spread_across_methods_in_powers_of_ten": 2.2, "in_ωB97M-V": {"set_by": "the saddle", "ΔH_kJ_per_mol": 130, "log10_of_the_prefactor_of_exp(−ΔH/RT)_per_s": 13.6}}, "300 °C": {"log10_of_the_rate_per_s": {"ωB97M-V": 1.9, "PBE0-D3(BJ)": 2.2, "r²SCAN-D4": 2.8, "ωB97M(2)": 1.0, "CCSD(T)": 1.2}, "spread_across_methods_in_powers_of_ten": 1.8, "in_ωB97M-V": {"set_by": "the saddle", "ΔH_kJ_per_mol": 130, "log10_of_the_prefactor_of_exp(−ΔH/RT)_per_s": 13.7}}, "400 °C": {"log10_of_the_rate_per_s": {"ωB97M-V": 3.7, "PBE0-D3(BJ)": 4.0, "r²SCAN-D4": 4.5, "ωB97M(2)": 3.0, "CCSD(T)": 3.1}, "spread_across_methods_in_powers_of_ten": 1.5, "in_ωB97M-V": {"set_by": "the saddle", "ΔH_kJ_per_mol": 129, "log10_of_the_prefactor_of_exp(−ΔH/RT)_per_s": 13.7}}}, "species": [{"species": "BiH2I", "name": "dihydridoiodobismuth", "formula": "H2BiI", "spin": "singlet", "starts_relaxed": {"by the learned potential": 16, "by DFT, until clearly higher": 3}, "in_PBE0-D3(BJ)": {"bonds_to_the_centre": [{"ligand": "H", "count": 2, "distances_Å": {"Bi–H": 1.789}, "bond_order": 0.97, "relaxed_force_constant_N_per_m": 196, "ligand's_intrinsic_charge_e": -0.09}, {"ligand": "I", "count": 1, "distances_Å": {"Bi–I": 2.806}, "bond_order": 0.95, "relaxed_force_constant_N_per_m": 139, "ligand's_intrinsic_charge_e": -0.26}], "angles_degrees": {"H–Bi–H": [90], "H–Bi–I": [94]}, "centre's_charge_e": {"intrinsic": 0.45, "Bader": 0.93}, "dipole_moment_D": 2.82, "highest_filled_level_eV": -7.18, "orbital_gap_eV": 4.98, "zero_point_energy_kJ_per_mol": 33.8, "entropy_at_298_K_J_per_mol_K": 307, "strongest_harmonic_infrared_bands_[cm⁻¹,km/mol]": [[173, 9], [522, 1], [531, 39], [769, 18], [1826, 368]], "atoms_Å": "Bi 0.000 0.000 0.000; H 1.553 -0.831 -0.313; H 0.897 1.482 0.447; I -0.165 -0.917 2.647"}}, {"species": "BiH", "name": "bismuth monohydride", "formula": "HBi", "spin": "triplet", "⟨S²⟩_in_ωB97M-V": 2.005, "spins_tried": ["singlet", "triplet"], "starts_relaxed": {"by the learned potential": 18, "by DFT, until clearly higher": 2}, "in_PBE0-D3(BJ)": {"bonds_to_the_centre": [{"ligand": "H", "count": 1, "distances_Å": {"Bi–H": 1.792}, "bond_order": 0.99, "relaxed_force_constant_N_per_m": 194, "ligand's_intrinsic_charge_e": -0.09}], "centre's_charge_e": {"intrinsic": 0.09, "Bader": 0.29}, "centre's_intrinsic_spin_population": 2.06, "dipole_moment_D": 0.66, "highest_filled_level_eV": -6.15, "orbital_gap_eV": 3.42, "zero_point_energy_kJ_per_mol": 10.8, "entropy_at_298_K_J_per_mol_K": 214, "strongest_harmonic_infrared_bands_[cm⁻¹,km/mol]": [[1811, 232]], "atoms_Å": "Bi 0.000 0.000 0.000; H -0.210 0.771 1.604"}}, {"species": "HI", "name": "hydrogen iodide", "formula": "HI", "smiles": "I", "spin": "singlet"}], "notes_on_the_results": {"doubts": ["In ωB97M-V, the saddle is a mixture of spins (⟨S²⟩ is 0.63, against 0.00 for a pure singlet), and its energy isn't corrected for that."]}, "run_times": ["search over shapes, conformers and spins, with the learned potential OrbMol-v2, 3 runs (2 to 4 atoms): 10 to 24 s each on 4 vCPUs (AMD EPYC).", "PBE0-D3(BJ) relaxations and vibrations, in the DFT code, 3 runs (2 to 4 atoms): 9 to 294 s each on 4 vCPUs (AMD EPYC).", "single points in four functionals, with PBE0's charges and bond orders, in the DFT code, 5 runs (2 to 4 atoms): 8 to 131 s each on 4 vCPUs (AMD EPYC).", "PBE0 single points without and with spin–orbit coupling, in the DFT code, 5 runs (2 to 4 atoms): 3 to 31 s each on 4 vCPUs (AMD EPYC).", "CCSD(T) in a triple-zeta basis, and MP2 in a quadruple-zeta one, in the DFT code, 3 runs (4 atoms): 16 to 31 s each on 8 vCPUs (AMD EPYC).", "CCSD(T) in a triple-zeta basis, and MP2 in a quadruple-zeta one, in the DFT code, 2 runs (2 atoms): 3 to 8 s each on 4 vCPUs (AMD EPYC).", "search for the saddle point, with the learned potential OrbMol-v2 (4 atoms): 47 s on 4 vCPUs (AMD EPYC).", "PBE0-D3(BJ) saddle search and vibrations, in the DFT code (4 atoms): 454 s on 4 vCPUs (AMD EPYC).", "ωB97M-V saddle search, relaxations and vibrations, in the DFT code (4 atoms): 1,153 s on 8 vCPUs (AMD EPYC)."]}